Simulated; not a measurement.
{"formula": "Sr2Ta2O7", "space_group": "Cmcm", "property": "Seebeck coefficient against doping and temperature", "of": {"carriers": "electrons"}, "method": {"name": "Boltzmann equation at a constant relaxation time, on HSE06's bands with spin–orbit coupling, as our own script fitted them to its levels and r²SCAN's", "program": "The DFT code and BoltzTraP2 26.3.1", "known_error": "In our only tests with gaps over 1 eV in r²SCAN, on three oxides and TiCoSb, whose gaps reach 2.2 eV, it fell short of all 14 measured coefficients, typically by a third. Our checks add no k-points between the lines that a note describes, so a value can occasionally be off by several times what they show, above all where many bands cross near an edge, as in a supercell."}, "notes": ["Each mass is that of one parabolic band with as many electrons and the same conductivity or Seebeck coefficient.", "While one sign of carrier conducts, the coefficient depends on how the relaxation time changes with energy, and not on its length. The second set of values has scattering in proportion to the density of states, which in doped crystals missed measurements by more, nearly always falling short, and sometimes had the wrong sign.", "Doping only moves the Fermi level in the static crystal's bands, which is crude at 10²¹ per cm³. Phonon drag and polarons are left out, and whether the crystal can be so doped or so heated isn't calculated.", "The remaining notes are on the crystal's structure and ground state.", "In a wide-gap oxide of Ti, V, Nb, Ta, Mo or W, the gap in r²SCAN is typically 0 to 15% below the measured edge of absorption, by our tests."], "caution": "Some of these results are doubtful; see the notes after them.", "structure": {"cell": {"a": 3.958, "b": 27.316, "c": 5.702}, "sites": [["Sr", "4c", 0, 0.2865, 0.25], ["Sr", "4c", 0, 0.5533, 0.25], ["Ta", "4c", 0, 0.1597, 0.25], ["Ta", "4c", 0, 0.945, 0.25], ["O", "4a", 0, 0, 0], ["O", "4c", 0, 0.453, 0.25], ["O", "4c", 0, 0.6493, 0.25], ["O", "8f", 0, 0.0992, 0.0079], ["O", "8f", 0, 0.2063, 0.0119]], "relaxed_in": "r²SCAN", "starting_structure": "a calculated one from the Materials Project"}, "values": {"net_doping_per_cm3": [1e+18, 1e+19, 1e+20, 1e+21], "seebeck_coefficient_microvolt_per_K": {"300 K": [-502, -306, -130, -34], "600 K": [-590, -392, -202, -74], "900 K": [-648, -450, -257, -110]}, "seebeck_coefficient_with_scattering_by_density_of_states_microvolt_per_K": {"300 K": [-442, -249, -92, -1], "600 K": [-537, -340, -154, -20], "900 K": [-590, -392, -200, -53]}, "seebeck_coefficient_by_axis_microvolt_per_K": {"a": {"300 K": [-512, -317, -139, -31], "600 K": [-599, -401, -209, -74], "900 K": [-654, -456, -263, -111]}, "b": {"300 K": [-435, -237, -38, null], "600 K": [-495, -296, -97, null], "900 K": [-545, -347, -152, null]}, "c": {"300 K": [-492, -296, -117, -46], "600 K": [-574, -377, -186, -74], "900 K": [-633, -436, -244, -106]}}, "conductivity_over_relaxation_time_1e18_per_ohm_m_s": {"300 K": [0.03, 0.29, 2.6, 15], "600 K": [0.024, 0.24, 2.3, 15], "900 K": [0.021, 0.2, 2.0, 15]}, "conductivity_over_relaxation_time_by_axis_1e18_per_ohm_m_s": {"a": {"300 K": [0.064, 0.64, 6.1, 40], "600 K": [0.057, 0.57, 5.5, 39], "900 K": [0.05, 0.5, 4.8, 38]}, "b": {"300 K": [0.0082, 0.076, 0.4, null], "600 K": [0.0035, 0.033, 0.22, null], "900 K": [0.0019, 0.018, 0.14, null]}, "c": {"300 K": [0.016, 0.16, 1.4, 6.5], "600 K": [0.012, 0.12, 1.1, 6.4], "900 K": [0.0096, 0.095, 0.89, 6.1]}}, "fermi_level_above_the_conduction_band_bottom_eV": {"300 K": [-0.09, -0.02, 0.06, 0.28], "600 K": [-0.23, -0.11, 0.02, 0.26], "900 K": [-0.4, -0.22, -0.03, 0.24]}, "conductivity_mass_in_electron_masses": {"300 K": [0.95, 0.97, 1.1, 1.8], "600 K": [1.2, 1.2, 1.2, 1.9], "900 K": [1.4, 1.4, 1.4, 1.9]}, "seebeck_mass_in_electron_masses": {"300 K": [1.1, 1.1, 1.1, 1.1], "600 K": [1.1, 1.1, 1.1, 1.3], "900 K": [1.1, 1.1, 1.1, 1.4]}, "highest_power_factor_over_relaxation_time_1e10_W_per_m_K2_s": {"300 K": 4.5, "600 K": 9.6, "900 K": 18}, "doping_at_that_power_factor_per_cm3": {"300 K": 7e+19, "600 K": 2e+20, "900 K": 1e+21}, "seebeck_coefficient_at_that_power_factor_microvolt_per_K": {"300 K": -151, "600 K": -161, "900 K": -110}, "gap_of_these_bands_eV": 4.43}, "ground_state": {"method": "r²SCAN", "program": "dft", "energy_above_hull_meV_per_atom": 0, "magnetic_order": "none"}, "notes_on_the_results": {"notes": ["The bands are r²SCAN's, corrected by a fit to HSE06's own levels at 36 k-points. Near the edges the fit misses a point that is left out of it by about 7 meV, on average.", "The bands have a gap of 4.43 eV, against a gap of 3.43 eV in r²SCAN with spin–orbit coupling.", "The sums count the calculated bands' states within 1.2 eV of the band edges, with BoltzTraP2's limit on the Fermi function's argument (fd._FD_XMAX) set to 60. For the second set, our script finds the mean squared velocity at each energy in bins of 0.005 meV, on up to eight randomly shifted k-meshes.", "BoltzTraP2 interpolated the bands from 512 k-points that symmetry leaves distinct, and misses further points near the edges by about 1 meV. The crystal's lattice planes lie up to 13.7 Å apart, so each k-point near a band edge was put on a line of 16 across the zone, at right angles to those planes. As a check, the sums were repeated with lines of half as many, and with a Fourier series that is smoother from one line to the next, each time with other random shifts. That changes the given tables of Seebeck coefficients and conductivities by 2% or less, with a coefficient's size taken as at least 86 μV/K and at most 500. The values along an axis are null wherever it conducts under 2% as well as the best, since the fit's errors of a few meV can exceed the bands' own dispersion along it.", "The values without an axis are for grains of all orientations side by side. It can conduct under 5% as well along b as it does at best, so the coefficient there is of little use.", "The highest power factor is sought among the dopings of 10¹⁷ to 10²¹ per cm³ that give the coefficient the carriers' own sign, and leave the Fermi level within 0.5 eV of the gap. At 900 K it is still rising at one of those limits."]}, "run_times": {"this_property": ["r²SCAN+SOC single point with band energies, 11 runs (22 atoms, 40 k-points): from 10 s (bands at 4 k-points) to 5.0 min (bands at 81 k-points) on 16 vCPUs, summing to 15 min.", "Gaussian-process model of a hybrid's correction to the bands, 3 runs: 2 s each on 4 vCPUs (AMD EPYC), summing to 6 s.", "HSE06+SOC single point with band energies, 3 runs (22 atoms, 15 k-points, light settings): from 83 s (bands at 9 k-points) to 89 s (bands at 12 k-points) on 32 vCPUs (AMD EPYC), summing to 4.2 min.", "BoltzTraP2, band interpolation and Boltzmann transport, 3 runs (22 atoms, 17 bands): from 34 s (282 irreducible k-points) to 57 s (512 irreducible k-points) on 4 vCPUs (AMD EPYC), summing to 2.2 min.", "Together these used 6.4 vCPU-hours."]}}